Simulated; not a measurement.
{"formula": "LaPO4", "space_group": "Cmcm", "property": "effective masses", "method": {"name": "r²SCAN without spin–orbit coupling or phonons, as the bare bands' conductivity masses, averaged over each edge's carriers at 300 K", "program": "The DFT code and BoltzTraP2 26.3.1"}, "notes": ["A carrier's mass is the harmonic mean over directions.", "The distance to the next band is the least at one k-point, among the states within 0.1 eV of the edge.", "Values are capped at 50 mₑ. A heavier mass is only rough, and the interpolation's noise can make it far too light.", "Coordinates of k are in the reciprocal axes of the conventional cell.", "The remaining notes are on the crystal's structure and ground state.", "The gap in r²SCAN is typically 20 to 30% too narrow, by our tests."], "caution": "Some of these results are doubtful; see the notes after them.", "structure": {"cell": {"a": 7.193, "b": 6.413, "c": 7.287}, "sites": [["La", "4c", 0, 0.1502, 0.25], ["P", "4c", 0, 0.6529, 0.25], ["O", "8f", 0, 0.2006, 0.5819], ["O", "8g", 0.1716, 0.5098, 0.25]], "relaxed_in": "r²SCAN", "starting_structure": "a calculated one from the Open Quantum Materials Database"}, "values": {"electron_mass_mₑ": 25, "electron_masses_by_direction_mₑ": {"along c": 12, "along b": 40, "along a": "over 50"}, "electron_density_of_states_mass_mₑ": 26, "effective_density_of_conduction_states_at_300_K_per_cm3": 3.3e+21, "conduction_bottom_at": "near k = (0, 0.63, 0)", "distance_to_the_next_conduction_band_eV": 0.0, "hole_mass_mₑ": 3.4, "hole_masses_by_direction_mₑ": {"along a": 1.9, "along b": 4.4, "along c": 8.7}, "hole_density_of_states_mass_mₑ": 5.2, "effective_density_of_valence_states_at_300_K_per_cm3": 2.9e+20, "valence_top_at": "zone-boundary point k = (1, 0, 0)", "distance_to_the_next_valence_band_eV": 0.0}, "ground_state": {"method": "r²SCAN", "program": "dft", "energy_above_hull_meV_per_atom": 25, "magnetic_order": "none"}, "notes_on_the_results": {"notes": ["Electrons, whose edge lies at a point near k = (0, 0.63, 0): 12.1 mₑ along c, 39.8 along b and 74 along a, with a harmonic mean of 24.8. Their density-of-states mass, with all bands and valleys, is 25.9 mₑ. At the edge's own wavevector, the next band lies 0.08 eV higher. Among the states within 0.1 eV of the edge, that vertical distance falls to zero.", "HSE06 puts the conduction bottom at Γ, so the electrons' masses may differ from these.", "With spin–orbit coupling the conduction bottom is at Γ, so the electrons' masses may differ from these.", "The remaining notes are on the crystal's structure and ground state.", "The crystal lies 25 meV per atom above another structure of this formula, a measured one (COD 9001647) in space group P2_1/c."], "on_the_method": {"known_error": "We have no test on bands as narrow as its electrons' and holes', whose masses depend strongly on the functional, and whose real carriers often hop as small polarons."}}, "run_times": {"this_property": ["r²SCAN single point with band energies, 2 runs (12 atoms, 72 k-points): 8 s (bands at 1 k-point) and 14 s (bands at 64 k-points) on 4 vCPUs (AMD EPYC).", "r²SCAN single point with band energies, 4 runs (12 atoms, 72 k-points): from 7 s (bands at 167 k-points) to 11 s (bands at 320 k-points) on 16 vCPUs (AMD EPYC), summing to 37 s.", "BoltzTraP2, band interpolation and Boltzmann transport (12 atoms, 17 bands, 472 irreducible k-points): 13 s on 4 vCPUs (AMD EPYC).", "Together these used 12 vCPU-minutes."]}}